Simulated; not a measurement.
{"formula": "CoO2", "space_group": "P-3m1", "property": "relaxed structure and formation energy", "method": {"name": "r²SCAN+U+rVV10 (U = 2.3 eV on Co)", "program": "dft", "known_error": "On oxides and halides with a U in our tests, it missed measured formation enthalpies by 0.03 eV per atom and volumes by 2% on average. Its competing phases and elements may have used any of our builds. Put on one zero, their energies agreed within 0.13 meV per atom in nine of ten, but about one magnetic run in fifty ended in another state."}, "notes": ["The hull is built from a list of measured and predicted phases of these elements, in the same method. Most of those were relaxed by a learned potential and then loosely by DFT, which in a few left the potential's cell as it was.", "The energies of the metals with a U, and of O₂, F₂ and Cl₂, each have a shift that is fitted to measured formation enthalpies.", "The formation energy is relative to Co's fitted energy and O₂'s fitted energy.", "A real form can lie above another if it is made at high pressure or temperature. DFT can also misrank two forms, as r²SCAN puts rutile above anatase, and hcp Co above bcc.", "Its gap is called direct or indirect in the zone of the magnetic cell, which is twice as large as the crystal's primitive cell and folds its bands.", "In our tests on oxides, the gap in r²SCAN with a U missed measured ones by 0.5 eV on average, and was about as often too wide as too narrow.", "r²SCAN+U+rVV10 can choose the wrong magnetic order, or give one to a crystal that really has none."], "caution": "Some of these results are doubtful; see the notes after them.", "structure": {"cell": {"a": 2.803, "c": 4.345}, "sites": [["Co", "1a", 0, 0, 0], ["O", "2d", "1/3", "2/3", 0.2145]], "relaxed_in": "r²SCAN+U+rVV10 (U = 2.3 eV on Co)", "before_relaxation": {"source": "a calculated one from the Materials Project", "space_group": "P-3m1", "cell": {"a": 2.784, "c": 4.356}, "sites": [["Co", "1a", 0, 0, 0], ["O", "2d", "1/3", "2/3", 0.214]]}}, "values": {"formation_energy_eV_per_atom": -0.805, "energy_above_hull_meV_per_atom": 201, "band_gap_eV": 1.29, "gap_is_direct": false, "least_direct_gap_eV": 1.68, "density_g_per_cm3": 5.11, "volume_Å3_per_atom": 9.85, "magnetic_order": "antiferromagnetic", "kind_of_order_is_decided_in_this_method": false, "net_moment_μB_per_formula_unit": 0.0, "dimensions_of_bonding": 2, "is_polar": false, "nearest_neighbours_Å": {"Co–O": 1.87}, "neighbours": {"Co": "6 O at 1.87 Å [CoO₆ octahedron, angles 83 to 97°]", "O": "3 Co at 1.87 Å"}, "shortest_distances_of_other_pairs_Å": {"Co–Co": 2.8}, "lowest_mixture_of_other_formulas": [{"formula": "Co3O4", "space_group": "Fd-3m", "share_of_atoms": 0.778, "formation_energy_eV_per_atom": -1.294, "structure_is_from": "the Materials Project"}, {"formula": "O2", "share_of_atoms": 0.222}], "energy_above_that_mixture_meV_per_atom": 201}, "measured": ["Measured on CoO2 (Cm): volume 10.12 Å³/atom (diffraction)."], "notes_on_the_results": {"notes": ["DFT reaches this structure both by itself and after a learned potential has taken the relaxation's first steps. No distortion of lower symmetry was looked for, except any that an order of spins or orbitals brings, so the crystal may be unstable against one.", "Through its 6 O, Co shares edges with 6 Co.", "The strongest bonds, judged by their lengths, form layers, and the shortest contact between those is O–O at 2.96 Å.", "Another structure of this formula, one from our own calculations in space group Pnnm, lies 86 meV per atom below the crystal. That structure has a formation energy of −0.891 eV per atom and 8.3 Å³ per atom, and is listed with 6 atoms in its primitive cell. On its own mesh of k-points, that structure's gap is zero in r²SCAN+U+rVV10 (a full calculation may find another magnetic order, and a gap that differs by about 1 eV).", "The relaxed crystal is itself among the listed phases, and the Materials Project or the COD lists a sample in its space group.", "The magnetic order is undecided, since the states that were compared may fill their orbitals differently.", "In its magnetic order, a distortion strains the crystal by up to 0.9%, which is averaged out in the structure that is given.", "Occupations of the d shells' natural orbitals, out of 1 for each spin, with U = 2.3 eV on Co: Co, majority 0.99 × 3, 0.55 × 2 and minority 0.99 × 2, 0.45, 0.40, 0.15.", "The electrons with a U may settle in several states, and this is the lowest that a search found in this cell."]}, "run_times": {"relaxation_and_ground_state": ["r²SCAN+U+rVV10 single point, 35 runs: from 3 s (3 atoms, 288 k-points, spin-polarised) to 17 s (12 atoms, 128 k-points, spin-polarised, light settings) on 4 vCPUs, summing to 5.3 min.", "r²SCAN+U+rVV10 single point, 2 runs (spin-polarised, light settings): 5 s (6 atoms, 576 k-points) and 6 s (12 atoms, 128 k-points) on 16 vCPUs (AMD EPYC).", "r²SCAN+U+rVV10 search for the lowest filling of the orbitals, 4 runs (spin-polarised, light settings): from 8 s (3 atoms, 100 k-points) to 36 s (3 atoms, 75 k-points) on 4 vCPUs, summing to 71 s.", "r²SCAN+U+rVV10 relaxation, 4 runs (3 atoms, spin-polarised): from 8 s (288 k-points, 9 steps) to 16 s (240 k-points, 5 steps) on 4 vCPUs, summing to 49 s.", "r²SCAN+U+rVV10 relaxation, 3 runs (spin-polarised): from 10 s (3 atoms, 1,521 k-points, 3 steps) to 14 s (6 atoms, 972 k-points, 2 steps) on 16 vCPUs (AMD EPYC), summing to 34 s.", "r²SCAN+U+rVV10 single point with band energies, 2 runs (6 atoms, 972 k-points, spin-polarised): 10 s (bands at 42 k-points) and 12 s (bands at 278 k-points) on 16 vCPUs (AMD EPYC).", "Together these used 47 vCPU-minutes."]}}